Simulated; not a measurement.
{"subject": "A step of wet etching: the Si–N bond of SiF₃–NHSiF₃, attacked in water by water, with 3 further water molecules", "context": "The cluster is a free molecule that stands for one site of silicon nitride, with no lattice to hold it. The etchant is met in rinses and every aqueous bath. Clusters and etchants are crossed systematically, so this needn't be a workable etch, and one step's rate isn't a film's etch rate.", "cluster_smiles": "F[Si](F)(F)[NH:2][Si:1](F)(F)F", "etchant_smiles": "[OH2:3]", "numbered_atoms": "1 is the centre, 2 leaves it, and 3 or an atom like it attacks. Protons on N, O, S and halogens are free to move, so the names are of the starting forms.", "total_charge": 0, "method": {"search": "A learned potential (OrbMol-v2), with a correction for the solvent that we fitted to DFT, searched at random for the complexes, intermediates and saddles, with protons passing directly or by way of the other molecules. It kept only paths on which the named etchant breaks the named bond, though a water may bind the centre too, and which leave the cluster's other bonds whole. So an attack by another of the molecules, on another bond or on a capping group may be faster. Most of that search ran on a quicker network that we taught to copy the potential, which then refined the lowest. All structures are closed shells, so no path by way of radicals, or of the solid's own electrons and holes, was searched.", "structures_and_vibrations": "B3LYP-D4 in PySCF, in a C-PCM continuum of water with SMD's radii (but at least 2 Å for metals), then converged the lowest candidates, followed each saddle downhill to both its ends by relaxations in short steps, and gave the vibrations, by differences of its forces. Its basis is def2-SVP on H to F, and def2-TZVP on heavier atoms without the main groups' f functions, with diffuse functions on N, chalcogens and halogens. Every structure, vibration and energy here is from DFT or beyond. ", "energies": "Final energies are single points by PySCF, in the def2-TZVPD basis with density fitting, in SMD's continuum of water at 25 °C, with SMD18's radii for Br and I and at least 2 Å for each metal. Elements past Kr have def2's scalar-relativistic core potentials, and there is no other relativity, no spin–orbit coupling and no counterpoise correction. The second continuum is C-PCM, with 1.2 times the van der Waals radii (1.32 Å for H, and at least 2.4 Å for metals) and no surface tensions. The values in a vacuum are on the same structures. There most ions with two or more negative charges don't bind their last electrons, which only the basis holds in. CCSD(T) is a composite estimate of its basis limit in a vacuum, with ωB97M-V's solvation energy added: Hartree–Fock in quadruple zeta, MP2's correlation extrapolated from triple and quadruple zeta (both by PySCF), and Psi4's DLPNO-CCSD(T) less its local MP2 in triple zeta, with its normal cut-offs, but for a tight one on pairs and looser ones on triples. The bases are jun-cc-pV(n+d)Z for H, B to F and Al to Cl, cc-pwCVnZ for the d block, and aug-cc-pwCVnZ less its highest diffuse shell for the heavier p block, with core potentials from Cu on. The d block's outer cores and the heavier p block's d shells are correlated, and other cores are frozen. On 14 small reactions of ours, the local approximation was 0.014 eV (0.6% of their mean size) from canonical CCSD(T) on average, and at most 0.04 eV (3%), and bound every complex a little too weakly.", "charges_and_bond_orders": "Charges, Wiberg's bond orders (both in intrinsic atomic orbitals) and frontier levels are ωB97M-V's in SMD. Atoms are numbered by their lines in that point's own structure, and angles are in degrees.", "free_energies": "A free energy adds to each method's energy the zero-point and thermal terms of a rigid rotor and harmonic oscillator, with Grimme's free-rotor entropy for soft modes, at 1 mol/L. Each state is the lowest arrangement that was found for it, with no symmetry number or entropy of conformers, so values are for one bond. Changes of conformer and of hydrogen bonds, the moves of protons away from an intermediate's centre or within the reactants' and products' complexes, and a metal's uptake of water are all taken to be fast.", "barriers_and_rates": "The barrier is the largest rise in free energy along the path, from the separate reactants, their complex, or any intermediate that is reached before that rise's top. B3LYP-D4, with estimated thermal terms, judges which minima off the path are so reached. But where such a minimum seemed deep enough to raise the barrier, and its way in lay within about 30 kJ/mol of that top, ωB97M-V at 25 °C settles it for all methods. Every method's barrier is along the path that is lowest by ωB97M-V, which needn't be its own lowest. Rates are Eyring's, with no tunnelling or recrossing. The continuum is that of pure water at 25 °C at every temperature, which is a rough stand-in for a hot or concentrated bath, and its own entropy is counted in the energy. Bringing molecules together costs a gas's entropy here, so a barrier from the separate reactants probably grows too fast with temperature, by roughly 15 kJ/mol in 100 K, and these rates give no reliable activation energy."}, "known_errors": "These calculations missed their check against measurements, in every method. On 31 measured rates of molecules in water, ωB97M-V's barriers are 13 kJ/mol (17%) off on average, which is over a hundredfold in rate. It orders 49 of 53 clearly different pairs of molecules' rates rightly, but its differences are about as far off as the measured ones are large. Against 19 etch rates of Si, Ge and their compounds, each taken as one site's barrier, it's 27 kJ/mol (30%) off, and orders only 16 of 21 clear pairs rightly, so it doesn't predict selectivities. Its 22 activation energies are 30 kJ/mol (51%) too low on average. No molecule tested an oxidation, fluoride's attack on Si, or any bond of Si or Ge but Si–O, and nothing tested HfO₂, ZrO₂, a low-k film or any III–V compound but AlN. For Si–N bonds, ωB97M-V's barriers are 38 kJ/mol (40%) too low on average against six etch rates of silicon nitride, and they wrongly make it faster than silica in dilute HF. In our own tests, three new searches in place of the one, with an earlier and less thorough way of following them up, moved 102 barriers by 4 kJ/mol (6%) on average, 13 of them by over 10, and by at most 26. Converging and vibrating the structures again in a triple-zeta basis on every atom moved 21 smaller cases' barriers by 1.2 kJ/mol (1.4%) on average, and by at most 4. The forces leave out the grid's response. Adding it, on a finer grid, moved 34 structures' free energies by 0.3 kJ/mol on average (0.4% of a typical barrier), and by at most 3.", "separate_reactants": {"about": "The zero of every level is the cluster alone at 1 mol/L, and the etchant together with its waters at 13.8 mol/L, which is pure water's 55.3 shared among such clusters, each in the continuum.", "cluster": {"centre": "Si6", "centre's_charge": 2.12, "centre's_neighbours": [{"atoms": "Si6–N5", "group": "NH(Si), which leaves", "length_ang": 1.685, "bond_order": 0.79, "charge": -1.25, "hydrogen_bonds_accepted": 0}, {"atoms": "Si6–F7", "group": "F", "length_ang": 1.586, "bond_order": 0.67, "charge": -0.56, "hydrogen_bonds_accepted": 0, "angle_from_the_leaving_atom": 114}, {"atoms": "Si6–F8", "group": "F", "length_ang": 1.584, "bond_order": 0.66, "charge": -0.56, "hydrogen_bonds_accepted": 0, "angle_from_the_leaving_atom": 110}, {"atoms": "Si6–F9", "group": "F", "length_ang": 1.583, "bond_order": 0.67, "charge": -0.56, "hydrogen_bonds_accepted": 0, "angle_from_the_leaving_atom": 111}], "highest_filled_eV": -11.857, "lowest_empty_eV": 0.512, "imaginary_modes_counted_as_real_per_cm": ["30i"]}, "etchant_with_its_waters": {"molecules": "4 H₂O", "highest_filled_eV": -11.552}}, "mechanism": "associative: the centre takes a new group, and the bond breaks afterwards", "lowest_path_found": [{"point": "the reactants' complex", "molecules": "Si₂HNF₆ + 4 H₂O", "free_energy_at_25_C_kJ_per_mol": {"ωB97M-V": 10.8, "PBE0-D3(BJ)": 18.4, "r²SCAN-D4": 13.0, "LC-ωPBE-D3(BJ)": 15.6, "ωB97M-V in C-PCM": 16.8}, "energy_without_thermal_terms_by_ωB97M-V_kJ_per_mol": -33.3, "centre": "Si6", "centre's_charge": 2.06, "centre's_neighbours": [{"atoms": "Si6–N5", "group": "NH(Si), which leaves", "length_ang": 1.682, "bond_order": 0.81, "charge": -1.25, "hydrogen_bonds_accepted": 0}, {"atoms": "Si6–F7", "group": "F", "length_ang": 1.592, "bond_order": 0.65, "charge": -0.57, "hydrogen_bonds_accepted": 0, "angle_from_the_leaving_atom": 118}, {"atoms": "Si6–F8", "group": "F", "length_ang": 1.604, "bond_order": 0.63, "charge": -0.58, "hydrogen_bonds_accepted": 0, "angle_from_the_leaving_atom": 105}, {"atoms": "Si6–F9", "group": "F", "length_ang": 1.597, "bond_order": 0.64, "charge": -0.56, "hydrogen_bonds_accepted": 0, "angle_from_the_leaving_atom": 118}], "imaginary_modes_counted_as_real_per_cm": ["11i"]}, {"point": "saddle 1", "what": "Between the two ends of its descents, Si6–O10 forms.", "unstable_mode_per_cm": "31i", "that_mode_mostly_changes": ["Si6–O10"], "free_energy_at_25_C_kJ_per_mol": {"ωB97M-V": 20.1, "PBE0-D3(BJ)": 26.4, "r²SCAN-D4": 19.2, "LC-ωPBE-D3(BJ)": 26.0, "ωB97M-V in C-PCM": 25.7}, "energy_without_thermal_terms_by_ωB97M-V_kJ_per_mol": -32.3, "centre": "Si6", "centre's_charge": 2.07, "centre's_neighbours": [{"atoms": "Si6–N5", "group": "NH(Si), which leaves", "length_ang": 1.686, "bond_order": 0.78, "charge": -1.23, "hydrogen_bonds_accepted": 0}, {"atoms": "Si6–F7", "group": "F", "length_ang": 1.591, "bond_order": 0.65, "charge": -0.57, "hydrogen_bonds_accepted": 0, "angle_from_the_leaving_atom": 118}, {"atoms": "Si6–F8", "group": "F", "length_ang": 1.602, "bond_order": 0.63, "charge": -0.58, "hydrogen_bonds_accepted": 0, "angle_from_the_leaving_atom": 105}, {"atoms": "Si6–F9", "group": "F", "length_ang": 1.589, "bond_order": 0.66, "charge": -0.57, "hydrogen_bonds_accepted": 0, "angle_from_the_leaving_atom": 117}, {"atoms": "Si6–O10", "group": "OH₂", "length_ang": 2.628, "bond_order": 0.11, "charge": -0.74, "hydrogen_bonds_accepted": 1, "angle_from_the_leaving_atom": 77}]}, {"point": "intermediate 1", "what": "an adduct", "molecules": "Si₂H₃NOF₆ + 3 H₂O", "free_energy_at_25_C_kJ_per_mol": {"ωB97M-V": -13.8, "PBE0-D3(BJ)": -13.8, "r²SCAN-D4": -20.3, "LC-ωPBE-D3(BJ)": -16.5, "ωB97M-V in C-PCM": -7.7}, "energy_without_thermal_terms_by_ωB97M-V_kJ_per_mol": -66.4, "centre": "Si6", "centre's_charge": 2.01, "centre's_neighbours": [{"atoms": "Si6–N5", "group": "NH(Si), which leaves", "length_ang": 1.734, "bond_order": 0.71, "charge": -1.23, "hydrogen_bonds_accepted": 0}, {"atoms": "Si6–F7", "group": "F", "length_ang": 1.677, "bond_order": 0.53, "charge": -0.64, "hydrogen_bonds_accepted": 0, "angle_from_the_leaving_atom": 93}, {"atoms": "Si6–F8", "group": "F", "length_ang": 1.632, "bond_order": 0.61, "charge": -0.6, "hydrogen_bonds_accepted": 0, "angle_from_the_leaving_atom": 121}, {"atoms": "Si6–F9", "group": "F", "length_ang": 1.703, "bond_order": 0.48, "charge": -0.63, "hydrogen_bonds_accepted": 0, "angle_from_the_leaving_atom": 89}, {"atoms": "Si6–O12", "group": "OH₂", "length_ang": 1.714, "bond_order": 0.57, "charge": -0.73, "hydrogen_bonds_accepted": 0, "angle_from_the_leaving_atom": 123}]}, {"point": "saddle 2", "what": "Between the two ends of its descents, H19 moves from O12 to O11.", "unstable_mode_per_cm": "478i", "that_mode_mostly_changes": ["O11–H19", "O12–H19"], "free_energy_at_25_C_kJ_per_mol": {"ωB97M-V": -18.9, "PBE0-D3(BJ)": -19.9, "r²SCAN-D4": -28.7, "LC-ωPBE-D3(BJ)": -23.1, "ωB97M-V in C-PCM": -9.0}, "energy_without_thermal_terms_by_ωB97M-V_kJ_per_mol": -62.9, "note": "By ωB97M-V, with the thermal terms, it lies under a neighbouring minimum, and so is no barrier from that side.", "centre": "Si6", "centre's_charge": 2.0, "centre's_neighbours": [{"atoms": "Si6–N5", "group": "NH(Si), which leaves", "length_ang": 1.737, "bond_order": 0.71, "charge": -1.23, "hydrogen_bonds_accepted": 0}, {"atoms": "Si6–F7", "group": "F", "length_ang": 1.634, "bond_order": 0.6, "charge": -0.6, "hydrogen_bonds_accepted": 0, "angle_from_the_leaving_atom": 121}, {"atoms": "Si6–F8", "group": "F", "length_ang": 1.726, "bond_order": 0.46, "charge": -0.62, "hydrogen_bonds_accepted": 1, "angle_from_the_leaving_atom": 88}, {"atoms": "Si6–F9", "group": "F", "length_ang": 1.681, "bond_order": 0.52, "charge": -0.64, "hydrogen_bonds_accepted": 0, "angle_from_the_leaving_atom": 92}, {"atoms": "Si6–O12", "group": "OH₂", "length_ang": 1.695, "bond_order": 0.62, "charge": -0.78, "hydrogen_bonds_accepted": 0, "angle_from_the_leaving_atom": 123}], "other_changing_bonds": [{"atoms": "O11–H19", "length_ang": 1.222, "bond_order": 0.4}, {"atoms": "O12–H19", "length_ang": 1.191, "bond_order": 0.42}]}, {"point": "intermediate 2", "what": "an adduct", "molecules": "Si₂H₂NOF₆⁻ + H₃O⁺ + 2 H₂O", "free_energy_at_25_C_kJ_per_mol": {"ωB97M-V": -19.4, "PBE0-D3(BJ)": -19.5, "r²SCAN-D4": -26.2, "LC-ωPBE-D3(BJ)": -21.2, "ωB97M-V in C-PCM": -7.0}, "energy_without_thermal_terms_by_ωB97M-V_kJ_per_mol": -76.2, "centre": "Si6", "centre's_charge": 1.99, "centre's_neighbours": [{"atoms": "Si6–N5", "group": "NH(Si), which leaves", "length_ang": 1.741, "bond_order": 0.7, "charge": -1.22, "hydrogen_bonds_accepted": 0}, {"atoms": "Si6–F7", "group": "F", "length_ang": 1.735, "bond_order": 0.45, "charge": -0.61, "hydrogen_bonds_accepted": 1, "angle_from_the_leaving_atom": 87}, {"atoms": "Si6–F8", "group": "F", "length_ang": 1.69, "bond_order": 0.52, "charge": -0.65, "hydrogen_bonds_accepted": 0, "angle_from_the_leaving_atom": 92}, {"atoms": "Si6–F9", "group": "F", "length_ang": 1.635, "bond_order": 0.6, "charge": -0.6, "hydrogen_bonds_accepted": 0, "angle_from_the_leaving_atom": 120}, {"atoms": "Si6–O13", "group": "OH", "length_ang": 1.682, "bond_order": 0.67, "charge": -0.85, "hydrogen_bonds_accepted": 1, "angle_from_the_leaving_atom": 124}]}, {"point": "saddle 3", "what": "Between the two ends of its descents, H16 moves from O10 to N5 and H21 moves from O13 to O10.", "unstable_mode_per_cm": "737i", "that_mode_mostly_changes": ["O10–H16", "N5–H16"], "free_energy_at_25_C_kJ_per_mol": {"ωB97M-V": 15.6, "PBE0-D3(BJ)": 12.2, "r²SCAN-D4": 3.1, "LC-ωPBE-D3(BJ)": 10.8, "ωB97M-V in C-PCM": 24.2}, "energy_without_thermal_terms_by_ωB97M-V_kJ_per_mol": -33.3, "centre": "Si6", "centre's_charge": 2.0, "centre's_neighbours": [{"atoms": "Si6–N5", "group": "NH₂(Si), which leaves", "length_ang": 1.851, "bond_order": 0.53, "charge": -1.09, "hydrogen_bonds_accepted": 0}, {"atoms": "Si6–F7", "group": "F", "length_ang": 1.675, "bond_order": 0.53, "charge": -0.64, "hydrogen_bonds_accepted": 0, "angle_from_the_leaving_atom": 88}, {"atoms": "Si6–F8", "group": "F", "length_ang": 1.722, "bond_order": 0.47, "charge": -0.63, "hydrogen_bonds_accepted": 0, "angle_from_the_leaving_atom": 84}, {"atoms": "Si6–F9", "group": "F", "length_ang": 1.63, "bond_order": 0.61, "charge": -0.59, "hydrogen_bonds_accepted": 0, "angle_from_the_leaving_atom": 118}, {"atoms": "Si6–O11", "group": "OH", "length_ang": 1.637, "bond_order": 0.78, "charge": -0.93, "hydrogen_bonds_accepted": 0, "angle_from_the_leaving_atom": 120}], "other_changing_bonds": [{"atoms": "N5–H16", "length_ang": 1.232, "bond_order": 0.48}, {"atoms": "O10–H16", "length_ang": 1.296, "bond_order": 0.34}]}, {"point": "intermediate 3", "what": "an adduct", "molecules": "Si₂H₃NOF₆ + 3 H₂O", "free_energy_at_25_C_kJ_per_mol": {"ωB97M-V": -9.3, "PBE0-D3(BJ)": -6.6, "r²SCAN-D4": -13.9, "LC-ωPBE-D3(BJ)": -9.7, "ωB97M-V in C-PCM": -5.1}, "energy_without_thermal_terms_by_ωB97M-V_kJ_per_mol": -61.7, "centre": "Si6", "centre's_charge": 2.02, "centre's_neighbours": [{"atoms": "Si6–N5", "group": "NH₂(Si), which leaves", "length_ang": 2.039, "bond_order": 0.37, "charge": -1.01, "hydrogen_bonds_accepted": 0}, {"atoms": "Si6–F7", "group": "F", "length_ang": 1.619, "bond_order": 0.61, "charge": -0.59, "hydrogen_bonds_accepted": 0, "angle_from_the_leaving_atom": 86}, {"atoms": "Si6–F8", "group": "F", "length_ang": 1.622, "bond_order": 0.6, "charge": -0.59, "hydrogen_bonds_accepted": 0, "angle_from_the_leaving_atom": 86}, {"atoms": "Si6–F9", "group": "F", "length_ang": 1.655, "bond_order": 0.57, "charge": -0.62, "hydrogen_bonds_accepted": 0, "angle_from_the_leaving_atom": 179}, {"atoms": "Si6–O13", "group": "OH", "length_ang": 1.638, "bond_order": 0.74, "charge": -0.9, "hydrogen_bonds_accepted": 1, "angle_from_the_leaving_atom": 84}]}, {"point": "saddle 4", "what": "Between the two ends of its descents, Si6–N5 breaks.", "unstable_mode_per_cm": "112i", "that_mode_mostly_changes": ["N5–Si6"], "free_energy_at_25_C_kJ_per_mol": {"ωB97M-V": -5.0, "PBE0-D3(BJ)": -0.7, "r²SCAN-D4": -8.6, "LC-ωPBE-D3(BJ)": -1.7, "ωB97M-V in C-PCM": -2.3}, "energy_without_thermal_terms_by_ωB97M-V_kJ_per_mol": -53.6, "centre": "Si6", "centre's_charge": 2.06, "centre's_neighbours": [{"atoms": "Si6–N5", "group": "NH₂(Si), which leaves", "length_ang": 2.371, "bond_order": 0.22, "charge": -1.03, "hydrogen_bonds_accepted": 0}, {"atoms": "Si6–F7", "group": "F", "length_ang": 1.627, "bond_order": 0.6, "charge": -0.6, "hydrogen_bonds_accepted": 0, "angle_from_the_leaving_atom": 177}, {"atoms": "Si6–F8", "group": "F", "length_ang": 1.603, "bond_order": 0.63, "charge": -0.58, "hydrogen_bonds_accepted": 0, "angle_from_the_leaving_atom": 81}, {"atoms": "Si6–F9", "group": "F", "length_ang": 1.601, "bond_order": 0.64, "charge": -0.58, "hydrogen_bonds_accepted": 0, "angle_from_the_leaving_atom": 81}, {"atoms": "Si6–O12", "group": "OH", "length_ang": 1.615, "bond_order": 0.78, "charge": -0.9, "hydrogen_bonds_accepted": 1, "angle_from_the_leaving_atom": 81}], "other_imaginary_modes_counted_as_real_per_cm": ["42i"]}, {"point": "the products' complex", "molecules": "SiH₂O₂F₃⁻ + SiH₂NF₃ + H₃O⁺ + H₂O", "free_energy_at_25_C_kJ_per_mol": {"ωB97M-V": -24.6, "PBE0-D3(BJ)": -23.8, "r²SCAN-D4": -35.9, "LC-ωPBE-D3(BJ)": -25.9, "ωB97M-V in C-PCM": -13.8}, "energy_without_thermal_terms_by_ωB97M-V_kJ_per_mol": -84.8, "centre": "Si6", "centre's_charge": 2.01, "centre's_neighbours": [{"atoms": "Si6–N5", "group": "NH₂(Si), which leaves", "length_ang": 3.79, "bond_order": 0, "charge": -1.05, "hydrogen_bonds_accepted": 1}, {"atoms": "Si6–F7", "group": "F", "length_ang": 1.697, "bond_order": 0.49, "charge": -0.62, "hydrogen_bonds_accepted": 0}, {"atoms": "Si6–F8", "group": "F", "length_ang": 1.637, "bond_order": 0.59, "charge": -0.6, "hydrogen_bonds_accepted": 0}, {"atoms": "Si6–F9", "group": "F", "length_ang": 1.703, "bond_order": 0.51, "charge": -0.65, "hydrogen_bonds_accepted": 0}, {"atoms": "Si6–O11", "group": "OH", "length_ang": 1.689, "bond_order": 0.64, "charge": -0.85, "hydrogen_bonds_accepted": 1}, {"atoms": "Si6–O13", "group": "OH", "length_ang": 1.665, "bond_order": 0.7, "charge": -0.9, "hydrogen_bonds_accepted": 1}], "imaginary_modes_counted_as_real_per_cm": ["21i"]}], "barrier": {"at_25_C_kJ_per_mol": {"ωB97M-V": 35.0, "PBE0-D3(BJ)": 31.7, "r²SCAN-D4": 29.3, "LC-ωPBE-D3(BJ)": 32.1, "ωB97M-V in C-PCM": 31.9}, "range_over_the_methods_kJ_per_mol": 5.7, "that_range_as_percent_of_ωB97M-V's_barrier": 16, "by_ωB97M-V_it_runs": "from intermediate 2 to saddle 3", "its_parts_by_ωB97M-V_kJ_per_mol": {"energy_in_a_vacuum": 57.1, "the_continuum": -14.3, "zero_point_energy": -9.4, "thermal_enthalpy": -1.0, "minus_T_times_entropy": 2.5}, "the_same_rise_by_the_structures'_B3LYP-D4_kJ_per_mol": 38.4}, "rates": [{"celsius": 25, "barrier_by_ωB97M-V_kJ_per_mol": 35.0, "log10_of_the_rate_per_second_in_pure_water": {"ωB97M-V": 6.7, "PBE0-D3(BJ)": 7.2, "r²SCAN-D4": 7.7, "LC-ωPBE-D3(BJ)": 7.2, "ωB97M-V in C-PCM": 7.2}}, {"celsius": 80, "barrier_by_ωB97M-V_kJ_per_mol": 35.4, "log10_of_the_rate_per_second_in_pure_water": {"ωB97M-V": 7.6, "PBE0-D3(BJ)": 7.7, "r²SCAN-D4": 8.5, "LC-ωPBE-D3(BJ)": 7.8, "ωB97M-V in C-PCM": 7.8}}, {"celsius": 160, "barrier_by_ωB97M-V_kJ_per_mol": 41.2, "log10_of_the_rate_per_second_in_pure_water": {"ωB97M-V": 8.0, "PBE0-D3(BJ)": 7.2, "r²SCAN-D4": 8.1, "LC-ωPBE-D3(BJ)": 7.3, "ωB97M-V in C-PCM": 7.1}}], "net_reaction": {"about": "That bond's reaction with the neutral reagent, between separate molecules in the continuum with no explicit water, each at 1 mol/L but for water, which is pure. Against eight measured equilibria, ωB97M-V's net reactions are 28 kJ/mol (109%) too favourable for the four in which HF replaces a borate's OH, and 6 (47%) off on average for the rest.", "smiles": "F[Si](F)(F)N[Si](F)(F)F + O >> N[Si](F)(F)F + O[Si](F)(F)F", "free_energy_at_25_C_kJ_per_mol": {"ωB97M-V": -52.2, "PBE0-D3(BJ)": -50.3, "r²SCAN-D4": -53.9, "LC-ωPBE-D3(BJ)": -50.1, "CCSD(T)": -51.5, "ωB97M-V in C-PCM": -57.0}, "energy_without_thermal_terms_by_ωB97M-V_kJ_per_mol": -32.4}, "other_saddles_or_held_points": {"about": "These are the structures' own B3LYP-D4 energies, with no thermal terms, above the reactants' complex. None is on the paths above.", "list": [{"between": ["the products' complex", "an adduct"], "is_a_saddle": true, "energy_kJ_per_mol": -14.6, "changing_bonds_ang": ["N–Si 3.17", "O–H 1.36", "O–H 1.09"]}, {"between": ["intermediate 1", "an adduct"], "is_a_saddle": true, "energy_kJ_per_mol": -2.7, "changing_bonds_ang": ["Si–O 2.70"]}, {"between": ["an adduct", "an adduct"], "is_a_saddle": true, "energy_kJ_per_mol": 12.5, "changing_bonds_ang": ["O–H 1.30", "O–H 1.13", "O–H 1.61"]}, {"between": ["an adduct", "an adduct"], "is_a_saddle": true, "energy_kJ_per_mol": 12.7, "changing_bonds_ang": ["N–H 1.42", "O–H 1.13"]}]}, "starts_in_the_search": 9091, "series": ["SiF₃ bound to N, in which what changes is the group that leaves", "SiF₃–NHSiF₃ with each etchant"], "structures_ang": {"the separate cluster": ["F -1.192 -1.942 1.298", "Si -0.971 -1.189 -0.080", "F -2.202 -0.207 -0.252", "F -1.034 -2.305 -1.202", "N 0.475 -0.327 -0.174", "Si 0.822 1.293 0.136", "F 0.845 2.208 -1.158", "F -0.275 1.902 1.103", "F 2.249 1.455 0.803", "H 1.283 -0.887 -0.474"], "the reactants' complex": ["F 1.299 -2.941 1.131", "Si 0.346 -1.671 1.021", "F -1.097 -2.149 0.530", "F 0.072 -1.317 2.561", "N 0.967 -0.252 0.364", "Si 1.429 0.215 -1.184", "F 2.747 -0.425 -1.805", "F 1.833 1.760 -1.038", "F 0.306 0.271 -2.319", "O -1.680 2.412 0.704", "O 0.764 -2.214 -1.411", "O 0.616 1.957 2.112", "O -2.430 0.294 -0.925", "H 0.963 0.544 1.042", "H -2.461 2.622 1.236", "H -1.945 1.637 0.152", "H 1.450 -2.865 -1.632", "H 0.001 -2.432 -1.971", "H -0.226 2.183 1.641", "H 1.209 2.704 1.938", "H -2.361 -0.569 -0.486", "H -1.800 0.239 -1.662"], "saddle 1": ["F 0.069 1.551 -3.424", "Si 0.221 1.614 -1.845", "F -0.638 2.858 -1.362", "F 1.738 1.996 -1.569", "N -0.252 0.165 -1.141", "Si -0.718 -1.354 -1.706", "F 0.369 -2.515 -1.694", "F -0.986 -1.162 -3.273", "F -2.105 -1.920 -1.175", "O -0.329 -1.777 0.858", "O 0.617 1.656 1.301", "O -1.524 0.273 2.334", "O 2.100 -0.677 1.389", "H -0.167 0.219 -0.123", "H -0.465 -2.707 1.098", "H 0.609 -1.561 1.097", "H -0.182 1.345 1.791", "H 0.866 2.504 1.697", "H -2.370 0.514 1.926", "H -1.228 -0.531 1.847", "H 1.703 0.226 1.368", "H 2.672 -0.717 0.607"], "intermediate 1": ["F 2.746 2.247 -0.651", "Si 3.113 1.849 0.849", "F 2.921 3.193 1.687", "F 4.689 1.593 0.833", "N 2.340 0.495 1.453", "Si 0.626 0.308 1.639", "F 0.775 -1.282 2.152", "F -0.122 0.728 3.027", "F 0.412 1.884 1.029", "O -2.542 -1.420 -2.417", "O -1.174 -2.532 -0.287", "O -0.407 -0.237 0.385", "O -1.450 0.967 -1.554", "H 2.930 -0.297 1.710", "H -2.140 1.607 -1.318", "H -3.510 -1.491 -2.404", "H -0.680 -1.227 0.210", "H -1.782 -2.956 0.340", "H -2.280 -1.720 -3.303", "H -1.727 -2.267 -1.062", "H -1.922 0.197 -1.956", "H -0.817 0.361 -0.364"], "saddle 2": ["F 2.753 1.017 -0.396", "Si 2.939 -0.446 0.211", "F 3.429 -1.335 -1.018", "F 4.210 -0.332 1.171", "N 1.642 -1.045 1.076", "Si 0.038 -1.316 0.467", "F -0.372 -2.745 -0.210", "F 0.587 -0.772 -1.075", "F -0.519 -1.826 1.969", "O -2.779 0.320 2.420", "O -1.608 1.616 -1.202", "O -1.156 -0.113 0.418", "O 0.404 1.329 -2.853", "H 1.804 -1.256 2.061", "H -3.356 -0.434 2.625", "H -3.388 1.047 2.207", "H -0.873 1.610 -1.893", "H -2.435 1.414 -1.671", "H -1.366 0.719 -0.407", "H -1.777 0.007 1.205", "H 0.713 0.552 -2.346", "H 1.108 1.990 -2.759"], "intermediate 2": ["F -1.524 -0.149 1.555", "Si -2.136 1.027 0.655", "F -3.343 0.338 -0.126", "F -2.833 2.007 1.705", "N -1.043 1.892 -0.262", "Si -0.035 1.249 -1.528", "F -0.777 -0.290 -1.226", "F 0.672 2.757 -1.815", "F -0.581 1.179 -3.068", "O 1.153 -0.644 2.645", "O 1.883 -1.460 0.318", "O -0.120 -2.840 -0.505", "O 1.462 0.533 -1.251", "H -0.951 2.886 -0.052", "H 0.235 -0.347 2.519", "H 1.637 0.144 2.939", "H 1.630 -1.134 1.257", "H 1.154 -2.120 0.028", "H -0.527 -2.049 -0.915", "H 0.060 -3.451 -1.237", "H 2.219 1.133 -1.329", "H 1.764 -0.660 -0.308"], "saddle 3": ["F -0.710 -2.494 -2.399", "Si 0.491 -1.769 -1.670", "F 0.677 -2.356 -0.215", "F 1.789 -2.205 -2.478", "N 0.433 -0.041 -1.685", "Si -1.163 0.780 -1.232", "F -0.680 2.106 -2.135", "F -1.513 -0.711 -0.444", "F -2.452 0.550 -2.203", "O 2.108 0.752 0.033", "O -1.279 1.658 0.144", "O -1.490 0.288 2.525", "O 1.260 0.005 2.386", "H 0.828 0.352 -2.551", "H 2.181 1.720 0.025", "H 1.239 0.365 -0.847", "H 1.485 -0.925 2.544", "H -1.446 1.157 0.975", "H -1.812 0.764 3.308", "H -2.004 -0.536 2.500", "H 1.780 0.489 0.956", "H 0.277 0.052 2.463"], "intermediate 3": ["F 1.185 -2.087 -1.685", "Si 1.645 -0.591 -1.471", "F 2.416 -0.458 -0.100", "F 2.711 -0.301 -2.611", "N 0.342 0.541 -1.596", "Si -1.419 -0.123 -0.812", "F -1.863 1.434 -0.793", "F -1.637 -0.868 -2.236", "F -2.864 -0.654 -0.205", "O 0.594 1.181 2.169", "O 1.215 2.691 -0.036", "O -1.355 -2.471 2.168", "O -0.463 -0.757 0.358", "H 0.189 0.845 -2.567", "H 1.018 2.265 0.835", "H 1.379 0.847 2.629", "H 0.663 3.486 -0.064", "H 0.610 1.417 -1.067", "H -1.674 -3.295 1.766", "H -2.112 -2.139 2.677", "H -0.862 -1.395 1.019", "H 0.282 0.431 1.623"], "saddle 4": ["F -0.739 1.470 3.495", "Si -0.714 0.695 2.105", "F -1.659 -0.558 2.334", "F -1.397 1.659 1.051", "N 0.855 0.260 1.616", "Si 0.845 -1.594 0.137", "F 0.907 -2.900 -0.832", "F 0.810 -2.376 1.536", "F 2.285 -0.988 -0.209", "O -0.038 1.558 -1.881", "O -2.216 -2.079 -1.894", "O -0.471 -0.830 -0.405", "O 1.900 2.335 -0.086", "H 1.317 1.017 1.068", "H 0.321 1.285 -2.739", "H -0.248 0.721 -1.419", "H -1.971 -2.117 -2.833", "H -3.070 -1.618 -1.879", "H 1.483 0.003 2.384", "H -1.119 -1.325 -0.999", "H 1.233 2.156 -0.792", "H 1.687 3.222 0.241"], "the products' complex": ["F 3.796 1.217 -0.298", "Si 2.266 1.112 0.155", "F 1.985 2.469 0.941", "F 2.264 -0.046 1.246", "N 1.356 0.796 -1.220", "Si -1.950 0.952 0.627", "F -0.321 0.878 1.096", "F -2.233 2.067 1.792", "F -3.595 0.992 0.190", "O -0.202 -2.352 0.911", "O -2.086 -0.679 1.047", "O 0.781 -1.972 -1.346", "O -1.462 1.462 -0.881", "H 0.357 1.054 -1.212", "H 0.253 -2.211 -0.041", "H -2.960 -1.074 0.903", "H 0.462 -2.146 1.593", "H 1.592 -2.484 -1.501", "H -0.973 -1.660 1.001", "H 1.056 -1.016 -1.367", "H -2.173 1.594 -1.525", "H 1.787 1.048 -2.111"]}, "run_times": ["search by a learned potential (OrbMol-v2) plus a model of solvation, 2 runs (12 to 22 atoms): 287 to 1,527 s each on 16 vCPUs (AMD EPYC).", "convergence of saddles, with the descents to their ends, by B3LYP-D4 in C-PCM water, in PySCF, 11 runs (22 atoms): 337 to 2,498 s each on 8 vCPUs (AMD EPYC, Intel Xeon).", "relaxation of the lowest candidates by B3LYP-D4 in C-PCM water, in PySCF, 6 runs (22 atoms): 101 to 564 s each on 8 vCPUs (AMD EPYC, Intel Xeon).", "vibrations by B3LYP-D4 in C-PCM water, in PySCF, 9 runs (22 atoms): 546 to 759 s each on 16 vCPUs (AMD EPYC).", "def2-TZVPD single points in PySCF, in four functionals in SMD water, and in ωB97M-V also in C-PCM and a vacuum, 20 runs (3 to 22 atoms): 18 to 1,077 s each on 4 vCPUs (AMD EPYC, Intel Xeon).", "search by a learned potential (OrbMol-v2) plus a model of solvation, 4 runs (3 to 10 atoms): 10 to 235 s each on 4 vCPUs (AMD EPYC).", "relaxation of the lowest candidates by B3LYP-D4 in C-PCM water, in PySCF, 5 runs (3 to 12 atoms): 16 to 251 s each on 4 vCPUs (AMD EPYC).", "vibrations by B3LYP-D4 in C-PCM water, in PySCF, 5 runs (3 to 12 atoms): 7 to 235 s each on 4 vCPUs (AMD EPYC, Intel Xeon)."]}